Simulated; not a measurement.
{"formula": "BaFe12O19", "space_group": "P6_3/mmc", "property": "the electronic and static permittivities, Born charges and optical vibrations at Γ", "method": {"name": "the dielectric response, starting from the crystal as relaxed in r²SCAN+rVV10", "program": "our DFT code", "run_in": "r²SCAN+rVV10, with HSE06's ε∞", "as_run": ["Our DFT code calculated the vibrations at Γ and the Born charges in r²SCAN+rVV10, from the forces and the Berry phases with atoms moved, for the relaxed crystal, in its magnetic order. Perturbation theory here doesn't take that functional with spin, so the electronic permittivity is HSE06's, on the same structure. In our tests HSE06's electronic permittivity was 5% below the measured one in MnO, and 7 to 25% below PBEsol+U's in four oxides."], "by_quantity": ["birefringence: HSE06, on the structure from r²SCAN+rVV10, of the electrons alone, at long wavelengths; in size", "electronic permittivity: HSE06, on the structure from r²SCAN+rVV10", "refractive index: HSE06, on the structure from r²SCAN+rVV10, of the electrons alone, at long wavelengths"], "in_general": "Perturbation theory gives the electronic permittivity and, except in most magnets, the Born charges. Where it can't take the ground state's functional, another stands in. Harmonic vibrations give the ions' part. Against measurements, r²SCAN's electronic permittivity was typically 5% off (HSE06's 2%), at worst 31% high or 66% low, and the top frequency 3%. Across 120 crystals, r²SCAN's static permittivity was typically 4% off below 20, and 21% above. Our DFT code gives the electrons' response and force constants. A repeat uses VASP. Our own scripts take slopes where runs give only forces or Berry phases, impose symmetry and sum rules, find the modes, and apply Gonze and Lee's formulas."}, "notes": ["Our DFT code calculated the vibrations at Γ and the Born charges in r²SCAN+rVV10, from the forces and the Berry phases with atoms moved, for the relaxed crystal, in its magnetic order. Perturbation theory here doesn't take that functional with spin, so the electronic permittivity is HSE06's, on the same structure. In our tests HSE06's electronic permittivity was 5% below the measured one in MnO, and 7 to 25% below PBEsol+U's in four oxides."], "caution": "Some of these results are doubtful; see the notes after them.", "structure": {"cell": {"a": 5.858, "c": 23.027}, "sites": [["Ba", "2c", "1/3", "2/3", 0.25], ["Fe", "2a", 0, 0, 0], ["Fe", "2b", 0, 0, 0.25], ["Fe", "4f", "1/3", "2/3", 0.5269], ["Fe", "4f", "1/3", "2/3", 0.6904], ["Fe", "12k", 0.1687, 0.3374, 0.1083], ["O", "4e", 0, 0, 0.152], ["O", "4f", "1/3", "2/3", 0.0549], ["O", "6h", 0.8179, 0.6358, 0.25], ["O", "12k", 0.1573, 0.3146, 0.552], ["O", "12k", 0.4988, -0.0024, 0.1498]], "relaxed_in": "r²SCAN+rVV10", "starting_structure": "a measured one from the Crystallography Open Database"}, "values": {"electronic_permittivity": "5.61 (in HSE06, on the structure from r²SCAN+rVV10)", "static_permittivity": null, "refractive_index": "2.368 (in HSE06, on the structure from r²SCAN+rVV10)", "birefringence": "0.13 (in HSE06, on the structure from r²SCAN+rVV10)", "lowest_optical_vibration_at_Γ_in_cm⁻¹": "40 (in r²SCAN+rVV10)", "highest_vibration_at_Γ_without_the_longitudinal_shift_in_cm⁻¹": "696 (in r²SCAN+rVV10)", "highest_vibration_at_Γ_with_the_longitudinal_shift_in_cm⁻¹": 731}, "notes_on_the_results": {"notes": ["Electronic permittivity ε∞, with the ions held: 5.81 in the plane of a and b and 5.20 along c, with a mean of 5.61. Well below the gap and above the vibrations, the mean gives a refractive index of 2.368, and the birefringence is 0.130, with the lower index for a field along c.", "Born charges in e, as means over directions, with their range over an element's sites: Ba +2.85, Fe +3.19 to +4.80, O −2.90 to −2.29.", "The static permittivity is too unsure to count as a result. A polar vibration, at 40 cm⁻¹, is too near zero to tell whether the crystal would distort, since for such a vibration a real frequency under 59 cm⁻¹ can't be told from an imaginary one. As calculated, the static permittivity would be 20.7 in the plane of a and b and 50.1 along c, with a mean of 30.5. The polar vibrations' mean frequency, weighted by what each adds and taken over inverse squares, is only roughly 61 cm⁻¹.", "Optical vibrations at Γ, without the longitudinal shift, run from 40 to 696 cm⁻¹, and number 189. The lowest one's kinetic energy is 89% Fe, and the highest one's 99% O. With the field that a long polar wave brings, the highest frequency in any direction is 731 cm⁻¹, and that vibration's kinetic energy is 77% O and 23% Fe.", "For comparison, the crystal was relaxed again and calculated wholly in PBEsol, with a U of 3.5 eV on Fe, without dispersion forces. Its volume there is 1.5% larger. That gives a mean electronic permittivity of 7.77 and a static one of 40.6, with the lowest vibration at 29 cm⁻¹."], "on_the_method": {"caveats": ["The static permittivity is too unsure to count as a result. A polar vibration, at 40 cm⁻¹, is too near zero to tell whether the crystal would distort, since for such a vibration a real frequency under 59 cm⁻¹ can't be told from an imaginary one."]}}, "run_times": {"this_calculation": ["Our DFT code, r²SCAN+rVV10 finite-difference Γ-point phonons with their ground state (64 atoms, 54 k-points, spin-polarised): 2.5 h on 16 vCPUs (Intel Xeon).", "Our DFT code, r²SCAN+rVV10 single point with Berry-phase polarisation, 29 runs (64 atoms, 98 k-points, spin-polarised): 7.7 to 80 min each on 32 vCPUs, summing to 9.6 h.", "Our DFT code, HSE06 single point (64 atoms, 16 k-points, spin-polarised): 2.4 min on 16 vCPUs (AMD EPYC).", "Our DFT code, HSE06 DFPT permittivity and Born charges with their ground state (64 atoms, 16 k-points, spin-polarised): 9.1 h on 32 vCPUs (AMD EPYC).", "Our DFT code, PBEsol+U single point (64 atoms, 16 k-points, spin-polarised): 40 s on 4 vCPUs (AMD EPYC).", "Our DFT code, PBEsol+U single point (64 atoms, 98 k-points, spin-polarised): 45 s on 16 vCPUs (AMD EPYC).", "Our DFT code, PBEsol+U relaxation (64 atoms, 16 k-points, spin-polarised, 5 steps): 28 s on 16 vCPUs (AMD EPYC).", "Our DFT code, PBEsol+U single point with band energies, 3 runs (64 atoms, 98 k-points, spin-polarised): from 40 s (bands at 3 k-points) to 70 s (bands at 14 k-points) on 16 vCPUs (AMD EPYC), summing to 3.0 min.", "Our DFT code, PBEsol+U DFPT Γ-point phonons, permittivity and Born charges with their ground state (64 atoms, 50 k-points, 72-point k-mesh for the field's response in a reduced basis, spin-polarised): 2.1 h on 32 vCPUs (AMD EPYC).", "Together these used 705 vCPU-hours."]}}